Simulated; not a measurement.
{"material": "amorphous AlLuO₃ on 4H-SiC", "family": "amorphous insulators on GaN and silicon carbide", "design": {"channel": "4H-SiC", "host": "Lu", "guest": "Al", "share": 0.5, "nitrogen": 0}, "what": "one cell of amorphous AlLuO₃", "formula": "Al22Lu22O66", "method": "Quenched from the melt with the learned potential PET-MAD, which also gave the vibrations, and relaxed with its cell in r²SCAN (our DFT code). The gap with vibrations is from one snapshot, so its difference from the gap at rest is noisy. A gap is at Γ. It passes over one filled level for every 20 anions, and up to as many empty ones that are spread over fewer than ten atoms. The optical permittivity is from r²SCAN in VASP.", "check_against_measurements": {"summary": "Barriers for holes were compared with 18 photoemission values from three groups, mostly of simple oxides on GaN. A change of insulator within one group's values was 0.63 eV off, against 1.03 eV for predicting no change, but among the metal oxides alone it was hardly better than predicting no change. Barriers for electrons failed the same check (1.6 eV off, no better than no change), and oxynitrides, the interface's own dipole and the other properties are unchecked.", "properties": {"barrier for holes": {"bar": "missed, with an error in a change of 0.63 eV, where 0.5 was allowed and predicting no change gives 1.03", "least_change_taken_as_resolved": "0.65 eV"}}, "failed": {"barrier for electrons": "an error in a change of 1.63 eV, against a bar of 0.50 and 1.60 for predicting no change"}}, "known_limit": "Against 12 measured cases on GaN and SiC, ten of this method's conduction edges were within about 0.8 eV, as often high as low. MgO's was about 3 eV too low, and that of an oxide of Al and Ti 1.5 eV too high. So a change in the barrier for electrons between insulators was no better than predicting none.", "caveats": ["By our own rule, a cell is partly crystallised if its cations' strongest Bragg peak is over half a perfect crystal's. Glassy ones have 0.15 to 0.4 of it, and some lie between.", "The hybrid's gaps of these glasses can miss those of real films by about 2 eV either way. Silica's is 9.9 eV against a measured 8.9 (Afanas'ev and Stesmans, 2000), and MgO's barriers on GaN are 2.3 eV for holes and 0.1 for electrons, against a measured 1.2 and 2.8 (Supardan and colleagues, 2019)."], "quench_ps": 15.0, "partly_crystallised": false, "density_g_cm3": 6.652, "optical_permittivity_zz": 3.244, "gap_ev": {"r2scan": 4.157, "hse06": 5.334, "dielectric_dependent_pbe0": 6.631, "dielectric_dependent_pbe0_with_vibrations": 6.422}, "cations": {"Al": {"anions_around": 4.364, "median_bond_angstrom": 1.791}, "Lu": {"anions_around": 6.636, "median_bond_angstrom": 2.255}}, "largest_force_left_ev_angstrom": 0.013, "structure_from_learned_potential": {"lattice_angstrom": [[11.103, 0.0, 0.0], [0.0, 11.103, 0.0], [0.0, 0.0, 11.103]], "sites_fractional": [["Al", 0.7266, 0.2031, 0.4939], ["O", 0.6685, 0.5452, 0.9304], ["O", 0.5142, 0.1563, 0.2196], ["Al", 0.8012, 0.0111, 0.6852], ["O", 0.098, 0.3145, 0.385], ["O", 0.0134, 0.6364, 0.2747], ["O", 0.1867, 0.1896, 0.1768], ["Lu", 0.7058, 0.4181, 0.2784], ["O", 0.6168, 0.7955, 0.9383], ["O", 0.0765, 0.0224, 0.0556], ["O", 0.2071, 0.8872, 0.8189], ["O", 0.9008, 0.384, 0.2623], ["O", 0.82, 0.0685, 0.1805], ["O", 0.2574, 0.6313, 0.9286], ["Lu", 0.6515, 0.7272, 0.7526], ["Al", 0.1202, 0.2262, 0.8032], ["Lu", 0.201, 0.4614, 0.0218], ["O", 0.5999, 0.3469, 0.8243], ["Al", 0.8536, 0.6662, 0.2484], ["Lu", 0.9509, 0.8845, 0.4875], ["O", 0.8103, 0.7505, 0.5814], ["Al", 0.6815, 0.2474, 0.7344], ["Al", 0.4957, 0.0739, 0.0781], ["O", 0.2498, 0.1404, 0.7622], ["Lu", 0.1377, 0.7124, 0.8078], ["O", 0.7465, 0.3223, 0.0662], ["O", 0.5493, 0.1383, 0.7235], ["O", 0.0447, 0.6955, 0.64], ["O", 0.1191, 0.8354, 0.1881], ["Lu", 0.8732, 0.628, 0.9688], ["Lu", 0.4091, 0.2579, 0.8054], ["O", 0.4579, 0.2003, 0.9855], ["O", 0.5542, 0.7736, 0.5879], ["O", 0.8463, 0.9509, 0.9754], ["Al", 0.7027, 0.8971, 0.0317], ["Al", 0.3027, 0.9911, 0.743], ["O", 0.3318, 0.2816, 0.3858], ["Lu", 0.2313, 0.3705, 0.5488], ["O", 0.0011, 0.0123, 0.3468], ["O", 0.8219, 0.6098, 0.7794], ["O", 0.965, 0.2494, 0.0949], ["Lu", 0.5631, 0.3628, 0.0115], ["Al", 0.217, 0.3051, 0.2787], ["O", 0.2367, 0.5568, 0.6958], ["O", 0.7969, 0.7652, 0.1111], ["Al", 0.9245, 0.3459, 0.6389], ["Al", 0.4379, 0.671, 0.608], ["Lu", 0.9394, 0.9172, 0.175], ["Lu", 0.5405, 0.9799, 0.5637], ["O", 0.8837, 0.2489, 0.5206], ["Al", 0.0946, 0.1824, 0.0383], ["O", 0.4395, 0.7076, 0.0916], ["O", 0.0065, 0.1483, 0.8788], ["Lu", 0.8231, 0.1494, 0.9938], ["Al", 0.8972, 0.6338, 0.6409], ["Al", 0.8943, 0.3968, 0.1027], ["O", 0.0809, 0.3153, 0.6792], ["Al", 0.5863, 0.0222, 0.8252], ["O", 0.3348, 0.9752, 0.589], ["O", 0.5813, 0.8974, 0.3937], ["O", 0.3749, 0.961, 0.0825], ["O", 0.3203, 0.9377, 0.3469], ["O", 0.4398, 0.9557, 0.8183], ["O", 0.5992, 0.9266, 0.1547], ["O", 0.559, 0.1366, 0.4527], ["O", 0.445, 0.6708, 0.7735], ["O", 0.2608, 0.4356, 0.1986], ["O", 0.7412, 0.2267, 0.3384], ["O", 0.6558, 0.308, 0.5885], ["O", 0.9465, 0.9541, 0.6829], ["O", 0.8436, 0.8114, 0.3348], ["O", 0.6212, 0.535, 0.6633], ["Lu", 0.0117, 0.9523, 0.8751], ["O", 0.5657, 0.6693, 0.2914], ["Lu", 0.4515, 0.8249, 0.2503], ["Lu", 0.4153, 0.5346, 0.305], ["Lu", 0.663, 0.0444, 0.2954], ["O", 0.9992, 0.4863, 0.0135], ["O", 0.1753, 0.2879, 0.9412], ["Lu", 0.2191, 0.9971, 0.1941], ["Lu", 0.3957, 0.8072, 0.944], ["O", 0.7529, 0.0438, 0.5359], ["O", 0.8155, 0.3576, 0.7558], ["O", 0.3032, 0.7455, 0.5715], ["O", 0.7705, 0.1269, 0.7899], ["O", 0.1274, 0.7992, 0.4464], ["O", 0.404, 0.3574, 0.6369], ["O", 0.8036, 0.5463, 0.1389], ["Al", 0.4821, 0.237, 0.3593], ["Al", 0.2712, 0.875, 0.4809], ["O", 0.3009, 0.6902, 0.3022], ["O", 0.7901, 0.5749, 0.37], ["Lu", 0.9893, 0.4839, 0.394], ["O", 0.1695, 0.5308, 0.4615], ["Al", 0.7059, 0.4749, 0.7884], ["O", 0.6724, 0.9242, 0.7306], ["Al", 0.177, 0.6485, 0.5619], ["Al", 0.1471, 0.7257, 0.2951], ["Lu", 0.9374, 0.1961, 0.3128], ["Al", 0.537, 0.4246, 0.5632], ["O", 0.5466, 0.3831, 0.3938], ["O", 0.4445, 0.5523, 0.5053], ["O", 0.9276, 0.4929, 0.5775], ["O", 0.9988, 0.7587, 0.9154], ["Al", 0.3459, 0.5533, 0.8149], ["O", 0.5474, 0.4708, 0.1646], ["O", 0.6304, 0.0459, 0.9758], ["Lu", 0.6154, 0.6434, 0.0919], ["Lu", 0.679, 0.7318, 0.4363], ["O", 0.3779, 0.4299, 0.9045]]}, "structure_after_r2scan": {"lattice_angstrom": [[10.86, -0.126, 0.17], [-0.126, 11.344, -0.109], [0.17, -0.109, 11.147]], "sites_fractional": [["Al", 0.7203, 0.2046, 0.4908], ["O", 0.6723, 0.5432, 0.9377], ["O", 0.5128, 0.1521, 0.2169], ["Al", 0.7987, 0.0236, 0.6877], ["O", 0.099, 0.3034, 0.3714], ["O", 0.0241, 0.628, 0.2816], ["O", 0.2024, 0.1858, 0.1599], ["Lu", 0.7059, 0.4205, 0.2806], ["O", 0.6171, 0.7938, 0.9337], ["O", 0.0766, 0.0203, 0.0517], ["O", 0.1998, 0.8924, 0.816], ["O", 0.904, 0.3826, 0.2617], ["O", 0.8251, 0.0703, 0.1806], ["O", 0.2592, 0.6422, 0.9391], ["Lu", 0.6607, 0.7368, 0.7458], ["Al", 0.1132, 0.2249, 0.7977], ["Lu", 0.2063, 0.4626, 0.0235], ["O", 0.5906, 0.3556, 0.8224], ["Al", 0.866, 0.658, 0.2467], ["Lu", 0.9485, 0.9017, 0.4793], ["O", 0.8175, 0.7497, 0.5818], ["Al", 0.674, 0.2557, 0.7341], ["Al", 0.4717, 0.0937, 0.0733], ["O", 0.2442, 0.141, 0.7498], ["Lu", 0.1448, 0.7147, 0.8086], ["O", 0.7492, 0.3192, 0.0634], ["O", 0.5383, 0.1476, 0.726], ["O", 0.0579, 0.6725, 0.6427], ["O", 0.1139, 0.8337, 0.1876], ["Lu", 0.8775, 0.6181, 0.9662], ["Lu", 0.3965, 0.271, 0.8085], ["O", 0.4501, 0.216, 0.9857], ["O", 0.5583, 0.7775, 0.5868], ["O", 0.8371, 0.9516, 0.9742], ["Al", 0.6868, 0.9074, 0.0177], ["Al", 0.3013, 0.9948, 0.7453], ["O", 0.3274, 0.2549, 0.377], ["Lu", 0.228, 0.3281, 0.5377], ["O", 0.0144, 0.0209, 0.3337], ["O", 0.8204, 0.6094, 0.7739], ["O", 0.9743, 0.2508, 0.0939], ["Lu", 0.5671, 0.3756, 0.013], ["Al", 0.2245, 0.2966, 0.267], ["O", 0.2486, 0.5536, 0.7168], ["O", 0.8237, 0.7448, 0.1132], ["Al", 0.9188, 0.3487, 0.6319], ["Al", 0.4416, 0.6731, 0.6118], ["Lu", 0.9313, 0.9098, 0.1641], ["Lu", 0.5409, 0.98, 0.564], ["O", 0.8815, 0.252, 0.513], ["Al", 0.103, 0.1772, 0.0318], ["O", 0.4412, 0.7137, 0.0944], ["O", 0.0034, 0.1449, 0.8807], ["Lu", 0.8257, 0.1509, 0.9987], ["Al", 0.9016, 0.6313, 0.6348], ["Al", 0.8994, 0.3952, 0.1019], ["O", 0.0722, 0.3078, 0.6747], ["Al", 0.5817, 0.0388, 0.8258], ["O", 0.3358, 0.9622, 0.5937], ["O", 0.5844, 0.9009, 0.3946], ["O", 0.3754, 0.9648, 0.0944], ["O", 0.3158, 0.933, 0.3538], ["O", 0.4335, 0.9666, 0.8286], ["O", 0.624, 0.8962, 0.1615], ["O", 0.5564, 0.134, 0.4524], ["O", 0.4483, 0.6855, 0.7771], ["O", 0.2641, 0.4317, 0.2001], ["O", 0.7346, 0.2271, 0.335], ["O", 0.6512, 0.3107, 0.5871], ["O", 0.944, 0.9645, 0.682], ["O", 0.8533, 0.8106, 0.3335], ["O", 0.6133, 0.5371, 0.6673], ["Lu", 0.0093, 0.949, 0.8703], ["O", 0.5598, 0.6751, 0.2964], ["Lu", 0.4492, 0.8274, 0.253], ["Lu", 0.4119, 0.5402, 0.3138], ["Lu", 0.6584, 0.0427, 0.2866], ["O", 0.0068, 0.4816, 0.0075], ["O", 0.1827, 0.2872, 0.9298], ["Lu", 0.2027, 0.9998, 0.2147], ["Lu", 0.3983, 0.813, 0.9516], ["O", 0.7528, 0.052, 0.5394], ["O", 0.8107, 0.3626, 0.7525], ["O", 0.2983, 0.7327, 0.5708], ["O", 0.7558, 0.1348, 0.7968], ["O", 0.1165, 0.8146, 0.4451], ["O", 0.3956, 0.3515, 0.6305], ["O", 0.8115, 0.5354, 0.1392], ["Al", 0.485, 0.2317, 0.3591], ["Al", 0.2676, 0.8632, 0.487], ["O", 0.2958, 0.6922, 0.3114], ["O", 0.786, 0.5782, 0.3669], ["Lu", 0.0035, 0.4757, 0.3909], ["O", 0.1864, 0.4987, 0.4747], ["Al", 0.7017, 0.4817, 0.787], ["O", 0.6673, 0.9346, 0.7327], ["Al", 0.1944, 0.6094, 0.5818], ["Al", 0.1434, 0.7356, 0.2998], ["Lu", 0.9343, 0.1968, 0.3051], ["Al", 0.5322, 0.4261, 0.5641], ["O", 0.5382, 0.3797, 0.395], ["O", 0.45, 0.5553, 0.5088], ["O", 0.9237, 0.4905, 0.5683], ["O", 0.9919, 0.76, 0.9053], ["Al", 0.3567, 0.5663, 0.8302], ["O", 0.55, 0.4784, 0.1708], ["O", 0.6125, 0.0465, 0.9837], ["Lu", 0.6211, 0.6536, 0.101], ["Lu", 0.6832, 0.7364, 0.4316], ["O", 0.3826, 0.4431, 0.9131]]}, "run_times": ["r²SCAN and HSE06 on the channel's crystal in our DFT code (8 atoms): 8 s on 16 vCPUs (Intel Xeon).", "melt, quench and vibrations of the glass with PET-MAD, 6 runs (110 atoms): 2,992 to 3,443 s each on 4 vCPUs (AMD EPYC).", "r²SCAN relaxation of the glass in our DFT code, 6 runs (110 atoms): 153 to 963 s each on 16 vCPUs (AMD EPYC, Intel Xeon).", "levels of the glass in our DFT code, once with HSE06 and twice with dielectric-dependent PBE0, 6 runs (110 atoms): 305 to 1,086 s each on 16 vCPUs (AMD EPYC, Intel Xeon).", "melt and quench of the insulator on the channel with PET-MAD, 10 runs (285 atoms): 688 to 1,460 s each on 16 vCPUs (AMD EPYC, Intel Xeon).", "r²SCAN relaxation of the stack in our DFT code, 10 runs (381 atoms): 177 to 743 s each on 16 vCPUs (AMD EPYC, Intel Xeon)."]}